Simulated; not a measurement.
{"formula": "CrWO4", "space_group": "Cmmm", "property": "lattice thermal conductivity", "of": {"temperature_K": 600}, "method": {"name": "the phonons' Boltzmann equation with three-phonon, four-phonon and isotope scattering but none by spins, and wave-like tunnelling between branches, on forces from r²SCAN+U", "program": "The DFT code, phono3py 4.13 and FourPhonon 1.3, with our own scripts for the force constants", "known_error": "In our test of r²SCAN near 300 K on 44 crystals that are bonded in three dimensions, it lay typically 13% above single crystals' measured values and 50% above polycrystals', and one in ten was off by a factor of 2. None of those was a metal or a magnet, or held hydrogen."}, "notes": ["Cr and W are ordered here on sites with like surroundings, over which a real sample may mix them at random. The conductivity is the ordered model's. Scattering by disorder is left out, so the disordered alloy's may be several times lower, above all where it mixes unlike masses.", "The conductivity is a mean over directions, for the perfect lattice as it is at 0 K, whether or not that survives to this temperature.", "The force constants were fitted to the forces in 156 randomly displaced supercells, with Born charges found by perturbation theory with PBEsol+U, on the crystal as relaxed in that, with a U of 2.8 eV on Cr and 6.2 eV on W.", "The forces are those of the ferromagnetic state that was calculated, at 0 K. Heat that the spins carry is left out, and so is their scattering of phonons. That scattering would lower the lattice's part, above all where the spins are disordered. In our test at 300 K, MnF₂, MnO and MnTe, and NiO and Fe₂O₃ with a U, came out at 0.7 to 1.4 times their measured conductivities, but Cr₂O₃ at 3.4 times.", "The strongest bonds set the cubic forces' share, which says little of a loosely held atom.", "The carriers' medians are weighted by the heat that each mode carries, and that of the free path needn't be the product of the other two. These medians follow whichever modes still carry the heat, so more scattering can raise them.", "The carriers' speed along a direction is only its part that way, and the figures that name no direction are of the mean.", "Branches are counted from the lowest at each wavevector.", "The phonons' mesh has 2,142 wavevectors, and a listed mode's share of the heat is that of all its equivalent wavevectors together. The modes nearest Γ also stand for the longer waves that the mesh misses, so their shares, and those of the lowest frequencies, depend on the mesh.", "Tunnelling between branches is in the conductivity, and is left out of the shares of the heat and of the medians.", "The grains' walls are taken to scatter every phonon. The values by axis within one grain have the bulk crystal's tunnelling.", "An element's sites are numbered in the order in which the structure lists them.", "The heat capacity and the diffusivity too are the vibrations' alone.", "Wavevectors q are in the reciprocal axes of the conventional cell.", "The values leave out spin–orbit coupling.", "The remaining notes are on the crystal's structure and ground state.", "The gap in r²SCAN+U may be too narrow, but a U on Mo or W can also open a gap in a crystal that is really a metal.", "The magnetic orders were compared without spin–orbit coupling, which is strong on W, and can change which is lowest.", "r²SCAN+U can choose the wrong magnetic order, or give one to a crystal that really has none."], "caution": "The crystal's structure or ground state is in some doubt; see the notes after the results.", "values": {"conductivity_W_per_m_K": 17, "conductivity_by_axis_W_per_m_K": {"a": 13, "b": 12, "c": 26}, "isotopically_pure_conductivity_W_per_m_K": 17, "conductivity_in_100_nm_grains_W_per_m_K": 11, "conductivity_by_axis_within_one_100_nm_grain_W_per_m_K": {"a": 8.7, "b": 7.4, "c": 18}, "frequency_below_which_heat_is_carried_in_100_nm_grains_cm-1": {"50%": 125, "90%": 320}, "percent_of_heat_by_the_lowest_three_branches_in_100_nm_grains": 72, "lattice_thermal_diffusivity_mm2_per_s": 4.8, "isochoric_heat_capacity_MJ_per_m3_K": 3.53, "heat_carriers": {"median_free_path_nm": 27, "median_speed_km_per_s": 3.7, "median_lifetime_ps": 6.8, "percent_of_heat_capacity_that_carries_half_the_heat": 2.0}, "heat_carriers_along_the_best_direction": {"median_speed_km_per_s": 3.4, "median_lifetime_ps": 5.3, "percent_of_heat_capacity_that_carries_half_the_heat": 1.8}, "heat_carriers_along_the_worst_direction": {"median_speed_km_per_s": 2.6, "median_lifetime_ps": 10, "percent_of_heat_capacity_that_carries_half_the_heat": 0.5}, "frequency_below_which_heat_is_carried_cm-1": {"50%": 102, "90%": 278}, "percent_of_heat_by_frequency_cm-1": {"0 to 50": 18, "50 to 100": 30, "100 to 150": 23, "150 to 200": 10, "200 to 250": 7, "250 to 300": 5, "300 to 350": 3, "over 350": 5}, "percent_of_heat_by_branch": {"1": 28, "2": 26, "3": 27, "4": 4, "5": 4, "6": 2, "7 to 18": 9}, "modes_that_carry_the_most_heat": [{"branch": 1, "at": "q = (1/9, 1/7, 1/17)", "equivalent_wavevectors": 8, "frequency_cm-1": 43, "speed_km_per_s": 3.7, "lifetime_ps": 63, "percent_of_heat": 1.9}, {"branch": 3, "at": "q = (0, 0, 1/17)", "equivalent_wavevectors": 2, "frequency_cm-1": 50, "speed_km_per_s": 8.0, "lifetime_ps": 45, "percent_of_heat": 1.9}, {"branch": 1, "at": "q = (0, 0, 1/17)", "equivalent_wavevectors": 2, "frequency_cm-1": 25, "speed_km_per_s": 3.9, "lifetime_ps": 180, "percent_of_heat": 1.8}, {"branch": 1, "at": "q = (1/9, 0, 1/17)", "equivalent_wavevectors": 4, "frequency_cm-1": 29, "speed_km_per_s": 3.6, "lifetime_ps": 110, "percent_of_heat": 1.6}, {"branch": 2, "at": "q = (0, 1/7, 0)", "equivalent_wavevectors": 2, "frequency_cm-1": 27, "speed_km_per_s": 3.5, "lifetime_ps": 140, "percent_of_heat": 1.4}, {"branch": 3, "at": "q = (1/9, 1/7, 0)", "equivalent_wavevectors": 4, "frequency_cm-1": 59, "speed_km_per_s": 6.3, "lifetime_ps": 28, "percent_of_heat": 1.4}, {"branch": 1, "at": "q = (0, 1/7, 0)", "equivalent_wavevectors": 2, "frequency_cm-1": 19, "speed_km_per_s": 2.6, "lifetime_ps": 230, "percent_of_heat": 1.2}, {"branch": 3, "at": "q = (1/9, 0, 0)", "equivalent_wavevectors": 2, "frequency_cm-1": 48, "speed_km_per_s": 8.1, "lifetime_ps": 31, "percent_of_heat": 1.2}], "heat_capacity_weighted_anharmonic_linewidth_percent_of_frequency": 2.2, "cubic_forces_at_classical_thermal_displacements_percent_of_harmonic": 18, "four_phonon_percent_of_heat_carrying_phonons_scattering": 7, "tunnelling_percent_of_conductivity": 2}, "structure": {"cell": {"a": 6.367, "b": 6.48, "c": 3.109}, "sites": [["Cr", "2a", 0, 0, 0], ["W", "2c", 0.5, 0, 0.5], ["O", "4h", 0.1997, 0, 0.5], ["O", "4i", 0, 0.305, 0]], "relaxed_in": "r²SCAN+U (U = 1 eV on Cr and 3 eV on W)", "starting_structure": "a calculated one from the Materials Project"}, "ground_state": {"method": "r²SCAN+U", "program": "dft", "energy_above_hull_meV_per_atom": 0, "magnetic_order": "ferromagnetic"}, "notes_on_the_results": {"notes": ["The conductivity would be 7% higher without four-phonon scattering, and 1% lower in the relaxation-time approximation.", "Our own correction for the longest sound waves, which phono3py's mesh samples poorly, gives 9% of the conductivity.", "Tunnelling isn't calculated again for the mean values without four-phonon scattering, with one isotope of each element and in grains, but is held at 0.38 W/(m K).", "By the fitted force constants, the lowest optical mode at Γ is 130 cm⁻¹, moving the atoms mostly along c, with 37% of its kinetic energy on Cr, 35% on W and 28% on O (27% on O1); and the lowest mode of the waves that double the cell, at q = (1/2, 1/2, 0), is 69 cm⁻¹, moving the atoms mostly along c, with 95% of its kinetic energy on W.", "A separate calculation of its harmonic spectrum, by frozen waves, found no imaginary mode at its own wavevectors.", "The remaining notes are on the crystal's structure and ground state.", "The gap depends on the magnetic order: on the k-points of the final runs in r²SCAN+U, an order with opposed spins at +12.1 meV per Cr or W atom has a gap about 0.5 eV wider than the given order's.", "A U works against bonds between atoms of Mo or W, and favours moments in their place: in our tests with r²SCAN, it removed the pairs of MoO₂'s measured structure, and took the real La₂Mo₂O₇ from 9 to 67 meV per atom above the hull. Here such atoms have moments and lie near enough to bond, so those moments, the structure and any gap may be false, and the crystal may seem more stable than it is."]}, "run_times": {"this_property": ["Drawing of randomly displaced supercells: 1 s on 4 vCPUs (AMD EPYC).", "r²SCAN+U single point, 110 runs (spin-polarised): from 11 s (24 atoms, 24 k-points) to 42 s (30 atoms, 48 k-points) on 16 vCPUs (AMD EPYC), summing to 33 min.", "r²SCAN+U single point, 50 runs (spin-polarised): from 20 s (18 atoms, 3×3×3 k-mesh) to 34 s (24 atoms, 18 k-points) on 4 vCPUs (AMD EPYC), summing to 25 min.", "PBEsol+U single point, 6 runs (6 atoms, spin-polarised): from 4 s (72 k-points, light settings) to 10 s (576 k-points) on 4 vCPUs (AMD EPYC), summing to 39 s.", "PBEsol+U search for the lowest filling of the orbitals, 2 runs (6 atoms, 54 k-points, spin-polarised, light settings): 3 to 15 s each on 4 vCPUs (AMD EPYC).", "PBEsol+U relaxation (6 atoms, 300 k-points, spin-polarised, 5 steps): 13 s on 4 vCPUs (AMD EPYC).", "PBEsol+U single point with band energies, 2 runs (6 atoms, 576 k-points, spin-polarised): 11 s (bands at 8 k-points) and 12 s (bands at 283 k-points) on 4 vCPUs (AMD EPYC).", "PBEsol+U DFPT permittivity and Born charges with their ground state (6 atoms, 350 k-points, 1,400-point k-mesh for the field's response in a reduced basis, 2,592-point k-mesh for the sum of the electric susceptibility, spin-polarised): 2.0 min on 16 vCPUs (AMD EPYC).", "phono3py and FourPhonon, phonon Boltzmann transport with three-phonon scattering and randomly sampled four-phonon processes, after a fit of force constants to given forces (6 atoms, 2,142 three-phonon q-points): 6.0 min on 16 vCPUs (AMD EPYC).", "Together these used 13 vCPU-hours."]}}